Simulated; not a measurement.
{"formula": "Bi2Te2Se", "space_group": "R-3m", "property": "orbital make-up of the electronic states", "method": {"name": "r²SCAN+rVV10, with Löwdin's projections of the states", "program": "our DFT code", "known_error": "In our tests on 61 crystals, our DFT code and VASP agreed within 0.05 eV on a centre and 1 point on a share nine times in ten, but another choice of orbitals often changes a share by 10 to 60% of itself, and typically moves a centre by 0.1 eV, or by 0.3 for an early metal's d and 0.7 for a metal's p."}, "notes": ["Our DFT code projects the states on free atoms' orbitals, made orthogonal by Löwdin's method, and our own script averages over energy, so counts and shares are approximate.", "A shell's centre is the mean energy of the middle 80% of its filled states, over all its element's atoms, and its marks are the means around their 10% and 90% points. Its count includes its share of the bonds, so a formally empty shell has one too.", "Energies are from the valence-band top, and states are counted down to −17 eV. A shell may have gaps between its marks, so its centre is a mean and needn't be a level. Weight in a distant band can pull a mark far out, and the centre too.", "The shares of the highest filled and the lowest empty state are means over any states that are degenerate with them. Those within 0.3 eV can differ, since a flatter band nearby can outweigh that state.", "The rest of the states lies in shells that aren't named, such as most elements' outer s, or in no orbital, as between the atoms.", "These states are calculated without spin–orbit coupling, which would split Bi 6p, Se 4p and Te 5p, and could mix or swap the make-up of the band edges.", "The remaining notes are on the crystal's structure and ground state.", "The ground state's two gaps alone don't show whether spin–orbit coupling has inverted the bands.", "Without spin–orbit coupling, the gap in r²SCAN+rVV10 of a compound of Pb, Bi or Po can be far wider than the real one, as it is in PbTe and Bi₂Te₃.", "With spin–orbit coupling a gap in r²SCAN+rVV10 is usually too narrow, unless the bands are inverted, so it needn't be nearer the real one than the gap without."], "structure": {"cell": {"a": 4.302, "c": 30.935}, "sites": [["Bi", "6c", 0, 0, 0.3931], ["Te", "6c", 0, 0, 0.2168], ["Se", "3a", 0, 0, 0]], "relaxed_in": "r²SCAN+rVV10", "starting_structure": "a calculated one from the Materials Project"}, "values": {"filled_shells": {"Bi 6s": {"electrons_per_atom": 2.0, "centre_eV": -10.7, "lower_mark_eV": -13.1, "upper_mark_eV": -4.6}, "Bi 6p": {"electrons_per_atom": 2.5, "centre_eV": null, "lower_mark_eV": null, "upper_mark_eV": -1.7}, "Te 5s": {"electrons_per_atom": 1.9, "centre_eV": -10.71, "lower_mark_eV": -12.4, "upper_mark_eV": -7.6}, "Te 5p": {"electrons_per_atom": 4.3, "centre_eV": -2.23, "lower_mark_eV": -4.8, "upper_mark_eV": -0.8}, "Se 4p": {"electrons_per_atom": 4.6, "centre_eV": -2.56, "lower_mark_eV": -5.2, "upper_mark_eV": -0.8}}, "shares_within_0.3_eV_of_the_valence_band_top_percent": {"Te 5p": 62, "Se 4p": 13, "Bi 6p": 10, "Bi 6s": 10, "Te 5s": 2, "the rest": 3}, "shares_within_0.3_eV_of_the_conduction_band_bottom_percent": {"Bi 6p": 58, "Te 5p": 20, "Te 5s": 8, "Bi 6s": 3, "Se 4p": 1, "the rest": 10}, "shares_of_the_highest_filled_state_percent": {"Te 5p": 72, "Bi 6s": 13, "Se 4p": 9, "Bi 6p": 3, "Te 5s": 1, "the rest": 3}, "shares_of_the_lowest_empty_state_percent": {"Bi 6p": 67, "Te 5s": 11, "Te 5p": 8, "Bi 6s": 2, "the rest": 12}}, "ground_state": {"method": "r²SCAN+rVV10", "program": "our DFT code", "energy_above_hull_meV_per_atom": 0, "magnetic_order": "none"}, "notes_on_the_results": {"notes": ["Part of Bi 6p lies far down, among the s bands, which pull its lower mark down to −9.6 eV, and can pull its centre too, which comes out at −3.66 eV, so neither is given as a value."]}, "run_times": {"this_property": ["Our DFT code, r²SCAN+rVV10 single point with density of states (5 atoms, 8×8×8 k-mesh, 15×15×15 k-mesh for the density of states): 26 s on 16 vCPUs (Intel Xeon)."]}}